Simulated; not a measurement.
{"material": "amorphous Al₀.₈Zr₀.₂O₁.₆ on 3C-SiC", "family": "amorphous insulators on silicon, germanium and other cubic channels", "design": {"channel": "3C-SiC", "host": "Al", "guest": "Zr", "share": 0.2, "nitrogen": 0}, "what": "one periodic stack of amorphous Al₀.₈Zr₀.₂O₁.₆ and 3C-SiC(001), with two interfaces", "formula": "Al28Zr7C60O76Si70", "method": "A stack is periodic, with two abrupt interfaces on 3C-SiC(001), and has no native oxide, interlayer, hydrogen or fixed charge. Both of the channel's faces end in Si. The insulator has just enough extra anions to take the electrons of the faces' cut bonds. The insulator was melted and quenched between the faces by the learned potential PET-MAD, with every mass set to 25 u, under restraints that keep the channel whole, its back bonds free of anions, the anions apart and the film unpolarised. Then r²SCAN relaxed it for up to about eight steps at one k-point, with the channel's inner planes held, and lined up the two sides by the potentials at their atoms. The insulator's edges are medians over 6 cells of the glass alone, which PET-MAD quenched and r²SCAN relaxed. They are from PBE0 with 1/ε∞ of exact exchange, in one snapshot of PET-MAD's zero-point and 300 K vibrations. The channel's edges are HSE06's at r²SCAN's lattice, with the valence edge raised as spin–orbit coupling raises r²SCAN's. The code is our DFT code, but for the channel's lattice and spin–orbit shift and the glass's ε∞, which are VASP's.", "check_against_measurements": {"summary": "This method failed its check, against internal photoemission from one group on 12 channels and photoemission from seven groups on silicon. Between channels, a change in the insulator's conduction edge over the channel's valence edge was 0.68 eV off (root mean square), where 0.5 was allowed and predicting no change gives 0.70. A change of insulator was 0.69 eV off for electrons, against 0.64, and 0.87 for holes, against 0.92. Without silica, both were about twice as far off as predicting no change. Against internal photoemission, the conduction edges of insulators other than silica lay 0.5 eV too low on silicon, on average, and 0.5 eV too high on germanium. Barriers for holes were 0.7 eV too high on average, and Al₂O₃'s and HfO₂'s on silicon 0.9 to 2.3 eV too high. Nine of the alloy channels weren't compared, SiGe among them. The channel's gap, which the barrier for electrons subtracts, is unchecked, as are the density, the permittivity and the bonds.", "properties": {}}, "caveats": ["The potential feels no long-range field, and it sets where the ions near the interface end up, and so the interface's dipole. Melting eight pairs again in r²SCAN moved their mean barriers by up to 0.7 eV, and the standard errors leave that out.", "A stack has a gap if r²SCAN gives it over 0.3 eV at its one k-point. The others are averaged in, and the mean is unsound if they are the majority.", "By our own rule, a cell is partly crystallised if its cations' strongest Bragg peak is over half a perfect crystal's. Glassy ones have 0.15 to 0.4 of it, and some lie between.", "The hybrid's gaps of these glasses can miss those of real films by about 2 eV either way. Silica's is 9.9 eV against a measured 8.9 (Afanas'ev and Stesmans, 2000)."], "this_stack": {"electron_barrier_ev": 2.948, "hole_barrier_ev": 1.751, "r2scan_gap_at_one_k_point_ev": 2.555}, "mean_of_all_stacks": {"electron_barrier_ev": 2.223, "hole_barrier_ev": 2.474, "percent_with_a_gap": 100.0}, "partly_crystallised": false, "strongest_bragg_peak_of_the_cations": 0.235, "mean_atom_of_the_channel_faces": {"bonds_to_insulator_anions": 2.0, "bonds_to_insulator_cations": 0.0, "bonds_along_the_face": 0.0, "share_with_under_four_bonds": 0.0}, "largest_force_left_ev_angstrom": 0.064, "quench_ps": 13.8, "structure_from_learned_potential": {"lattice_angstrom": [[8.708, 4.354, 0.0], [-4.354, 8.708, 0.0], [0.0, 0.0, 29.513]], "sites_fractional": [["Si", 0.0278, 0.0204, 0.4473], ["Si", 0.3147, 0.1052, 0.4395], ["Si", 0.1701, 0.3886, 0.4474], ["Si", 0.5208, 0.5096, 0.4424], ["Si", 0.3857, 0.7965, 0.438], ["Si", 0.6717, 0.8843, 0.4476], ["Si", 0.5994, 0.1992, 0.441], ["Si", 0.8845, 0.2934, 0.4389], ["Si", 0.8119, 0.6022, 0.4375], ["Si", 0.1042, 0.7, 0.4398], ["C", 0.2483, 0.255, 0.4068], ["C", 0.35, 0.9508, 0.4033], ["C", 0.449, 0.6461, 0.4049], ["C", 0.5493, 0.3533, 0.4065], ["C", 0.6505, 0.0432, 0.4082], ["C", 0.749, 0.7528, 0.4062], ["C", 0.8483, 0.4492, 0.4032], ["C", 0.9517, 0.1472, 0.4053], ["C", 0.048, 0.8558, 0.4088], ["C", 0.1475, 0.5448, 0.4069], ["Si", 0.1003, 0.2007, 0.3685], ["Si", 0.1982, 0.9017, 0.3683], ["Si", 0.2982, 0.5951, 0.3688], ["Si", 0.3974, 0.3037, 0.3694], ["Si", 0.5017, 0.9989, 0.3683], ["Si", 0.5998, 0.6999, 0.3679], ["Si", 0.698, 0.4003, 0.3675], ["Si", 0.8008, 0.0947, 0.3698], ["Si", 0.8995, 0.805, 0.3697], ["Si", 0.0004, 0.4987, 0.3678], ["C", 0.15, 0.05, 0.3319], ["C", 0.45, 0.15, 0.3319], ["C", 0.35, 0.45, 0.3319], ["C", 0.65, 0.55, 0.3319], ["C", 0.55, 0.85, 0.3319], ["C", 0.85, 0.95, 0.3319], ["C", 0.75, 0.25, 0.3319], ["C", 0.05, 0.35, 0.3319], ["C", 0.95, 0.65, 0.3319], ["C", 0.25, 0.75, 0.3319], ["Si", 0.0, 0.0, 0.2951], ["Si", 0.3, 0.1, 0.2951], ["Si", 0.2, 0.4, 0.2951], ["Si", 0.5, 0.5, 0.2951], ["Si", 0.4, 0.8, 0.2951], ["Si", 0.7, 0.9, 0.2951], ["Si", 0.6, 0.2, 0.2951], ["Si", 0.9, 0.3, 0.2951], ["Si", 0.8, 0.6, 0.2951], ["Si", 0.1, 0.7, 0.2951], ["C", 0.25, 0.25, 0.2582], ["C", 0.35, 0.95, 0.2582], ["C", 0.45, 0.65, 0.2582], ["C", 0.55, 0.35, 0.2582], ["C", 0.65, 0.05, 0.2582], ["C", 0.75, 0.75, 0.2582], ["C", 0.85, 0.45, 0.2582], ["C", 0.95, 0.15, 0.2582], ["C", 0.05, 0.85, 0.2582], ["C", 0.15, 0.55, 0.2582], ["Si", 0.1, 0.2, 0.2213], ["Si", 0.2, 0.9, 0.2213], ["Si", 0.3, 0.6, 0.2213], ["Si", 0.4, 0.3, 0.2213], ["Si", 0.5, 1.0, 0.2213], ["Si", 0.6, 0.7, 0.2213], ["Si", 0.7, 0.4, 0.2213], ["Si", 0.8, 0.1, 0.2213], ["Si", 0.9, 0.8, 0.2213], ["Si", 1.0, 0.5, 0.2213], ["C", 0.15, 0.05, 0.1844], ["C", 0.45, 0.15, 0.1844], ["C", 0.35, 0.45, 0.1844], ["C", 0.65, 0.55, 0.1844], ["C", 0.55, 0.85, 0.1844], ["C", 0.85, 0.95, 0.1844], ["C", 0.75, 0.25, 0.1844], ["C", 0.05, 0.35, 0.1844], ["C", 0.95, 0.65, 0.1844], ["C", 0.25, 0.75, 0.1844], ["Si", 0.0, 0.0, 0.1475], ["Si", 0.3, 0.1, 0.1475], ["Si", 0.2, 0.4, 0.1475], ["Si", 0.5, 0.5, 0.1475], ["Si", 0.4, 0.8, 0.1475], ["Si", 0.7, 0.9, 0.1475], ["Si", 0.6, 0.2, 0.1475], ["Si", 0.9, 0.3, 0.1475], ["Si", 0.8, 0.6, 0.1475], ["Si", 0.1, 0.7, 0.1475], ["C", 0.25, 0.25, 0.1106], ["C", 0.35, 0.95, 0.1106], ["C", 0.45, 0.65, 0.1106], ["C", 0.55, 0.35, 0.1106], ["C", 0.65, 0.05, 0.1106], ["C", 0.75, 0.75, 0.1106], ["C", 0.85, 0.45, 0.1106], ["C", 0.95, 0.15, 0.1106], ["C", 0.05, 0.85, 0.1106], ["C", 0.15, 0.55, 0.1106], ["Si", 0.0993, 0.1987, 0.0757], ["Si", 0.1986, 0.8992, 0.0713], ["Si", 0.3007, 0.6017, 0.0739], ["Si", 0.4009, 0.2989, 0.0768], ["Si", 0.4978, 0.998, 0.0719], ["Si", 0.601, 0.7045, 0.0712], ["Si", 0.7005, 0.4038, 0.0758], ["Si", 0.7976, 0.0982, 0.0734], ["Si", 0.8991, 0.8019, 0.0705], ["Si", 0.0007, 0.5021, 0.0756], ["C", 0.1447, 0.0536, 0.0361], ["C", 0.4476, 0.1548, 0.039], ["C", 0.355, 0.4466, 0.0411], ["C", 0.6572, 0.5515, 0.0368], ["C", 0.5441, 0.8518, 0.0288], ["C", 0.8422, 0.9516, 0.0307], ["C", 0.7482, 0.2553, 0.0408], ["C", 0.0515, 0.3513, 0.0412], ["C", 0.955, 0.646, 0.0357], ["C", 0.2496, 0.7473, 0.0315], ["Si", 0.9883, 0.0304, 0.9975], ["Si", 0.2947, 0.119, 0.0029], ["Si", 0.206, 0.3901, 0.0078], ["Si", 0.5061, 0.489, 0.0052], ["Si", 0.3999, 0.7734, 0.9901], ["Si", 0.6783, 0.928, 0.9877], ["Si", 0.5974, 0.2145, 0.005], ["Si", 0.8984, 0.3075, 0.0069], ["Si", 0.8111, 0.5855, 0.9984], ["Si", 0.1057, 0.6709, 0.9969], ["O", 0.4559, 0.1528, 0.4672], ["O", 0.2474, 0.2601, 0.9763], ["O", 0.5316, 0.0769, 0.7692], ["O", 0.6449, 0.3909, 0.5539], ["Al", 0.4145, 0.9623, 0.744], ["O", 0.8562, 0.437, 0.976], ["Al", 0.1088, 0.4354, 0.6037], ["Zr", 0.5099, 0.1619, 0.8255], ["O", 0.9555, 0.8133, 0.8727], ["O", 0.3685, 0.6194, 0.6524], ["O", 0.6775, 0.0163, 0.844], ["Al", 0.6106, 0.5557, 0.531], ["O", 0.0646, 0.5393, 0.8826], ["O", 0.5183, 0.839, 0.4672], ["O", 0.81, 0.6818, 0.9552], ["Zr", 0.2053, 0.6385, 0.7031], ["Al", 0.4372, 0.732, 0.6102], ["O", 0.633, 0.3284, 0.8284], ["O", 0.7214, 0.9912, 0.6657], ["Al", 0.8887, 0.9805, 0.6439], ["O", 0.1777, 0.8344, 0.7006], ["Al", 0.6467, 0.9807, 0.6088], ["O", 0.0872, 0.3197, 0.6459], ["O", 0.3196, 0.6061, 0.7571], ["O", 0.7452, 0.8734, 0.4955], ["O", 0.2468, 0.746, 0.4663], ["Al", 0.444, 0.4611, 0.7537], ["O", 0.0166, 0.3437, 0.4671], ["O", 0.6758, 0.5582, 0.4668], ["O", 0.7862, 0.5356, 0.6402], ["Al", 0.6059, 0.2643, 0.5941], ["O", 0.8408, 0.3321, 0.7055], ["O", 0.8789, 0.8535, 0.783], ["O", 0.8337, 0.1456, 0.7727], ["Zr", 0.6061, 0.5442, 0.8577], ["O", 0.0903, 0.5969, 0.6351], ["O", 0.647, 0.0898, 0.9738], ["O", 0.1605, 0.6191, 0.5469], ["O", 0.1734, 0.5209, 0.9759], ["Al", 0.8183, 0.0009, 0.8087], ["O", 0.8118, 0.5652, 0.8729], ["O", 0.5359, 0.3622, 0.6397], ["O", 0.037, 0.6551, 0.7986], ["O", 0.4993, 0.8393, 0.7145], ["O", 0.0964, 0.0167, 0.7745], ["Al", 0.3773, 0.438, 0.6438], ["Al", 0.0079, 0.1782, 0.7932], ["O", 0.4274, 0.4958, 0.8897], ["Al", 0.0055, 0.9755, 0.893], ["O", 0.7703, 0.287, 0.6203], ["Al", 0.647, 0.832, 0.6852], ["Al", 0.1349, 0.0022, 0.7161], ["O", 0.1775, 0.9653, 0.8749], ["O", 0.5179, 0.5655, 0.798], ["O", 0.7788, 0.7279, 0.7057], ["O", 0.9581, 0.3474, 0.8118], ["Al", 0.9638, 0.612, 0.5333], ["O", 0.5914, 0.8127, 0.6246], ["Al", 0.8698, 0.9308, 0.5324], ["Al", 0.4004, 0.712, 0.8061], ["O", 0.9428, 0.1802, 0.9762], ["Al", 0.995, 0.2559, 0.6893], ["O", 0.9996, 0.6092, 0.7148], ["Al", 0.3157, 0.9534, 0.9107], ["Al", 0.9544, 0.5195, 0.8321], ["O", 0.0958, 0.2528, 0.7407], ["Al", 0.2758, 0.2556, 0.7345], ["Zr", 0.1251, 0.7687, 0.596], ["O", 0.3388, 0.0137, 0.9653], ["O", 0.4654, 0.6234, 0.5631], ["O", 0.0798, 0.7172, 0.9455], ["O", 0.9554, 0.0704, 0.8445], ["O", 0.3228, 0.4009, 0.7009], ["O", 0.8197, 0.9938, 0.5859], ["O", 0.9453, 0.0375, 0.4933], ["O", 0.2409, 0.4121, 0.4945], ["O", 0.954, 0.8146, 0.6386], ["Al", 0.9026, 0.654, 0.6655], ["O", 0.0048, 0.0704, 0.6787], ["O", 0.3042, 0.8477, 0.5986], ["Zr", 0.7654, 0.3501, 0.7712], ["O", 0.4494, 0.0244, 0.8787], ["O", 0.301, 0.0838, 0.7158], ["O", 0.1824, 0.055, 0.4679], ["O", 0.0151, 0.961, 0.9502], ["Zr", 0.1056, 0.8416, 0.8172], ["Al", 0.593, 0.9041, 0.8814], ["O", 0.9722, 0.4477, 0.5645], ["O", 0.4625, 0.5088, 0.4935], ["O", 0.6513, 0.8719, 0.9365], ["O", 0.5473, 0.1028, 0.5851], ["O", 0.3472, 0.7882, 0.9353], ["O", 0.5507, 0.352, 0.9762], ["O", 0.8054, 0.5467, 0.7867], ["O", 0.7816, 0.6037, 0.5469], ["O", 0.9573, 0.6406, 0.4695], ["O", 0.2639, 0.7051, 0.8477], ["Al", 0.7007, 0.3905, 0.6705], ["O", 0.3762, 0.3038, 0.7821], ["Zr", 0.255, 0.5995, 0.904], ["Al", 0.8013, 0.4448, 0.5861], ["Al", 0.3171, 0.5179, 0.5369], ["O", 0.2886, 0.4192, 0.5904], ["O", 0.6049, 0.4151, 0.7257], ["O", 0.7424, 0.2509, 0.4665], ["O", 0.4571, 0.6177, 0.9752], ["Al", 0.9315, 0.6652, 0.9087], ["Al", 0.8848, 0.6879, 0.7579], ["O", 0.9838, 0.7968, 0.5451], ["O", 0.5459, 0.7516, 0.8527], ["O", 0.3285, 0.8724, 0.7879]]}, "structure_after_r2scan": {"lattice_angstrom": [[8.708, 4.354, 0.0], [-4.354, 8.708, 0.0], [0.0, 0.0, 29.513]], "sites_fractional": [["Si", 0.0273, 0.0198, 0.4474], ["Si", 0.3144, 0.1049, 0.4397], ["Si", 0.1714, 0.3889, 0.4472], ["Si", 0.5214, 0.5079, 0.4429], ["Si", 0.3871, 0.7966, 0.4383], ["Si", 0.6731, 0.8836, 0.4481], ["Si", 0.6, 0.1986, 0.4409], ["Si", 0.886, 0.2931, 0.439], ["Si", 0.8127, 0.6017, 0.4378], ["Si", 0.105, 0.6999, 0.4398], ["C", 0.2489, 0.2547, 0.4068], ["C", 0.3502, 0.9505, 0.4036], ["C", 0.4495, 0.6453, 0.4055], ["C", 0.5502, 0.353, 0.4066], ["C", 0.6509, 0.0425, 0.4084], ["C", 0.7499, 0.7523, 0.4065], ["C", 0.849, 0.4491, 0.4035], ["C", 0.9518, 0.1469, 0.4054], ["C", 0.0483, 0.8555, 0.4089], ["C", 0.1477, 0.5451, 0.4068], ["Si", 0.1005, 0.2007, 0.3688], ["Si", 0.1985, 0.9018, 0.3687], ["Si", 0.2987, 0.5952, 0.3691], ["Si", 0.398, 0.3036, 0.3696], ["Si", 0.5018, 0.9985, 0.3686], ["Si", 0.6003, 0.6996, 0.3684], ["Si", 0.6987, 0.4006, 0.3678], ["Si", 0.8009, 0.0947, 0.37], ["Si", 0.8998, 0.8048, 0.3698], ["Si", 0.0005, 0.4986, 0.3679], ["C", 0.15, 0.05, 0.3319], ["C", 0.45, 0.15, 0.3319], ["C", 0.35, 0.45, 0.3319], ["C", 0.65, 0.55, 0.3319], ["C", 0.55, 0.85, 0.3319], ["C", 0.85, 0.95, 0.3319], ["C", 0.75, 0.25, 0.3319], ["C", 0.05, 0.35, 0.3319], ["C", 0.95, 0.65, 0.3319], ["C", 0.25, 0.75, 0.3319], ["Si", 0.0, 0.0, 0.2951], ["Si", 0.3, 0.1, 0.2951], ["Si", 0.2, 0.4, 0.2951], ["Si", 0.5, 0.5, 0.2951], ["Si", 0.4, 0.8, 0.2951], ["Si", 0.7, 0.9, 0.2951], ["Si", 0.6, 0.2, 0.2951], ["Si", 0.9, 0.3, 0.2951], ["Si", 0.8, 0.6, 0.2951], ["Si", 0.1, 0.7, 0.2951], ["C", 0.25, 0.25, 0.2582], ["C", 0.35, 0.95, 0.2582], ["C", 0.45, 0.65, 0.2582], ["C", 0.55, 0.35, 0.2582], ["C", 0.65, 0.05, 0.2582], ["C", 0.75, 0.75, 0.2582], ["C", 0.85, 0.45, 0.2582], ["C", 0.95, 0.15, 0.2582], ["C", 0.05, 0.85, 0.2582], ["C", 0.15, 0.55, 0.2582], ["Si", 0.1, 0.2, 0.2213], ["Si", 0.2, 0.9, 0.2213], ["Si", 0.3, 0.6, 0.2213], ["Si", 0.4, 0.3, 0.2213], ["Si", 0.5, 1.0, 0.2213], ["Si", 0.6, 0.7, 0.2213], ["Si", 0.7, 0.4, 0.2213], ["Si", 0.8, 0.1, 0.2213], ["Si", 0.9, 0.8, 0.2213], ["Si", 1.0, 0.5, 0.2213], ["C", 0.15, 0.05, 0.1844], ["C", 0.45, 0.15, 0.1844], ["C", 0.35, 0.45, 0.1844], ["C", 0.65, 0.55, 0.1844], ["C", 0.55, 0.85, 0.1844], ["C", 0.85, 0.95, 0.1844], ["C", 0.75, 0.25, 0.1844], ["C", 0.05, 0.35, 0.1844], ["C", 0.95, 0.65, 0.1844], ["C", 0.25, 0.75, 0.1844], ["Si", 0.0, 0.0, 0.1475], ["Si", 0.3, 0.1, 0.1475], ["Si", 0.2, 0.4, 0.1475], ["Si", 0.5, 0.5, 0.1475], ["Si", 0.4, 0.8, 0.1475], ["Si", 0.7, 0.9, 0.1475], ["Si", 0.6, 0.2, 0.1475], ["Si", 0.9, 0.3, 0.1475], ["Si", 0.8, 0.6, 0.1475], ["Si", 0.1, 0.7, 0.1475], ["C", 0.25, 0.25, 0.1106], ["C", 0.35, 0.95, 0.1106], ["C", 0.45, 0.65, 0.1106], ["C", 0.55, 0.35, 0.1106], ["C", 0.65, 0.05, 0.1106], ["C", 0.75, 0.75, 0.1106], ["C", 0.85, 0.45, 0.1106], ["C", 0.95, 0.15, 0.1106], ["C", 0.05, 0.85, 0.1106], ["C", 0.15, 0.55, 0.1106], ["Si", 0.0994, 0.1982, 0.0754], ["Si", 0.199, 0.8989, 0.0713], ["Si", 0.3008, 0.6012, 0.0738], ["Si", 0.4009, 0.2985, 0.0767], ["Si", 0.4981, 0.9978, 0.0718], ["Si", 0.6012, 0.7039, 0.0711], ["Si", 0.7009, 0.4034, 0.0756], ["Si", 0.798, 0.0976, 0.0731], ["Si", 0.8996, 0.8013, 0.0704], ["Si", 0.0008, 0.5017, 0.0754], ["C", 0.1457, 0.0529, 0.0361], ["C", 0.4476, 0.1543, 0.0392], ["C", 0.3546, 0.4458, 0.0414], ["C", 0.6574, 0.551, 0.0368], ["C", 0.5451, 0.8512, 0.029], ["C", 0.8436, 0.9506, 0.0307], ["C", 0.7481, 0.2545, 0.041], ["C", 0.0512, 0.3507, 0.0413], ["C", 0.9554, 0.6456, 0.0358], ["C", 0.2502, 0.7474, 0.032], ["Si", 0.99, 0.0291, 0.9975], ["Si", 0.2956, 0.118, 0.0028], ["Si", 0.2056, 0.3895, 0.008], ["Si", 0.5058, 0.4879, 0.0056], ["Si", 0.401, 0.7734, 0.9909], ["Si", 0.6801, 0.9269, 0.9881], ["Si", 0.5975, 0.2133, 0.0052], ["Si", 0.8983, 0.3063, 0.007], ["Si", 0.8119, 0.585, 0.9983], ["Si", 0.107, 0.6714, 0.9972], ["O", 0.456, 0.1526, 0.4669], ["O", 0.2474, 0.2596, 0.9768], ["O", 0.5404, 0.0672, 0.7698], ["O", 0.6511, 0.3857, 0.5544], ["Al", 0.4227, 0.9535, 0.7445], ["O", 0.8556, 0.4357, 0.9764], ["Al", 0.1153, 0.4335, 0.6039], ["Zr", 0.5211, 0.1559, 0.8256], ["O", 0.962, 0.8104, 0.8726], ["O", 0.3749, 0.6112, 0.6532], ["O", 0.6885, 0.0111, 0.8445], ["Al", 0.6153, 0.55, 0.5314], ["O", 0.0743, 0.5375, 0.8836], ["O", 0.5193, 0.839, 0.4676], ["O", 0.8135, 0.6801, 0.9549], ["Zr", 0.2136, 0.6332, 0.7043], ["Al", 0.4431, 0.7248, 0.6114], ["O", 0.6438, 0.3235, 0.8282], ["O", 0.7271, 0.9846, 0.6671], ["Al", 0.8941, 0.9766, 0.6452], ["O", 0.1843, 0.8287, 0.7028], ["Al", 0.6513, 0.9746, 0.6105], ["O", 0.0987, 0.3177, 0.6463], ["O", 0.3265, 0.5969, 0.7579], ["O", 0.746, 0.8714, 0.4962], ["O", 0.2475, 0.746, 0.4663], ["Al", 0.4533, 0.4537, 0.754], ["O", 0.0183, 0.3429, 0.4671], ["O", 0.6769, 0.558, 0.4674], ["O", 0.7945, 0.531, 0.6407], ["Al", 0.6131, 0.2592, 0.5948], ["O", 0.8517, 0.3283, 0.7055], ["O", 0.8913, 0.85, 0.7829], ["O", 0.8448, 0.1423, 0.7732], ["Zr", 0.6177, 0.5382, 0.8573], ["O", 0.0948, 0.594, 0.6352], ["O", 0.6462, 0.0881, 0.9744], ["O", 0.1655, 0.6168, 0.5477], ["O", 0.1733, 0.5208, 0.9765], ["Al", 0.829, 0.9966, 0.8089], ["O", 0.8219, 0.5603, 0.8736], ["O", 0.544, 0.3586, 0.6401], ["O", 0.0473, 0.6503, 0.799], ["O", 0.5075, 0.828, 0.7161], ["O", 0.1074, 0.0138, 0.7754], ["Al", 0.3833, 0.4301, 0.6444], ["Al", 0.0188, 0.1746, 0.7939], ["O", 0.4387, 0.4946, 0.8901], ["Al", 0.0137, 0.9718, 0.8928], ["O", 0.7779, 0.282, 0.6205], ["Al", 0.6548, 0.824, 0.6864], ["Al", 0.1423, 0.9976, 0.7168], ["O", 0.1858, 0.9603, 0.8747], ["O", 0.527, 0.5593, 0.7978], ["O", 0.7877, 0.7215, 0.7066], ["O", 0.9709, 0.3444, 0.8119], ["Al", 0.9681, 0.6097, 0.5338], ["O", 0.5967, 0.8062, 0.6262], ["Al", 0.8719, 0.9268, 0.5329], ["Al", 0.4099, 0.7048, 0.8064], ["O", 0.942, 0.1784, 0.9769], ["Al", 0.006, 0.2523, 0.6895], ["O", 0.0083, 0.6028, 0.7153], ["Al", 0.3234, 0.9515, 0.9106], ["Al", 0.9652, 0.5156, 0.833], ["O", 0.1065, 0.2469, 0.7406], ["Al", 0.2869, 0.2469, 0.735], ["Zr", 0.1305, 0.7666, 0.5965], ["O", 0.3415, 0.0144, 0.9649], ["O", 0.4711, 0.6195, 0.5635], ["O", 0.0839, 0.7191, 0.9459], ["O", 0.964, 0.0689, 0.8451], ["O", 0.3345, 0.3913, 0.7017], ["O", 0.8238, 0.9882, 0.5871], ["O", 0.9454, 0.0343, 0.4936], ["O", 0.2422, 0.4145, 0.4941], ["O", 0.9614, 0.8115, 0.6399], ["Al", 0.9118, 0.6487, 0.6661], ["O", 0.0128, 0.0668, 0.679], ["O", 0.3106, 0.8407, 0.6004], ["Zr", 0.7774, 0.3464, 0.7713], ["O", 0.458, 0.0191, 0.8783], ["O", 0.3103, 0.0754, 0.7161], ["O", 0.1818, 0.0556, 0.468], ["O", 0.0205, 0.9623, 0.95], ["Zr", 0.1167, 0.8367, 0.8172], ["Al", 0.6018, 0.8987, 0.8812], ["O", 0.978, 0.4448, 0.565], ["O", 0.4665, 0.5007, 0.4944], ["O", 0.6554, 0.8703, 0.937], ["O", 0.5518, 0.098, 0.5878], ["O", 0.3521, 0.7878, 0.9358], ["O", 0.5508, 0.3509, 0.9768], ["O", 0.8148, 0.5431, 0.7879], ["O", 0.7861, 0.5993, 0.5475], ["O", 0.959, 0.6396, 0.4698], ["O", 0.2737, 0.6998, 0.8482], ["Al", 0.7098, 0.3852, 0.671], ["O", 0.3867, 0.2956, 0.7828], ["Zr", 0.2655, 0.5966, 0.9047], ["Al", 0.8071, 0.441, 0.5864], ["Al", 0.3219, 0.5145, 0.5372], ["O", 0.295, 0.4154, 0.5905], ["O", 0.6153, 0.4081, 0.7262], ["O", 0.7433, 0.2501, 0.4663], ["O", 0.4558, 0.6167, 0.976], ["Al", 0.9387, 0.6638, 0.9093], ["Al", 0.8949, 0.6833, 0.7586], ["O", 0.9869, 0.7936, 0.5457], ["O", 0.5558, 0.7464, 0.8522], ["O", 0.3359, 0.8646, 0.7882]]}, "definitions": "The barrier for holes is the channel's valence edge less the insulator's, and that for electrons is the insulator's conduction edge less the channel's. By our own rule, the glass's valence edge passes over one filled level for every 20 anions, which in oxides usually puts it 0.2 to 0.7 eV under the highest, and with nitrogen can put it further. Its conduction edge passes over up to as many empty levels that are spread over fewer than ten atoms.", "run_times": ["r²SCAN and HSE06 on the channel's crystal in our DFT code (8 atoms): 9 s on 16 vCPUs (AMD EPYC).", "melt, quench and vibrations of the glass with PET-MAD, 6 runs (117 atoms): 1,742 to 2,036 s each on 4 vCPUs (AMD EPYC).", "r²SCAN relaxation of the glass in our DFT code, 6 runs (117 atoms): 76 to 155 s each on 16 vCPUs (AMD EPYC).", "levels of the glass in our DFT code, once with HSE06 and twice with dielectric-dependent PBE0, 6 runs (117 atoms): 183 to 351 s each on 16 vCPUs (AMD EPYC, Intel Xeon).", "melt and quench of the insulator on the channel with PET-MAD, 10 runs (241 atoms): 637 to 1,521 s each on 16 vCPUs (AMD EPYC, Intel Xeon).", "r²SCAN relaxation of the stack in our DFT code, 10 runs (241 atoms): 61 to 133 s each on 16 vCPUs (AMD EPYC, Intel Xeon)."]}